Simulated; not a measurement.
{"formula": "CuAlO2", "space_group": "R-3m", "property": "relaxed structure and ground state", "method": {"name": "PBE+D3", "program": "dft", "in_general": "The crystal is relaxed with density functional theory in a plane-wave PAW code, using PBE+D3, with spin. That is PBE, a GGA functional, with the D3(BJ) correction for dispersion forces. DFT starts from a learned potential's guess (PET-MAD or PET-OMat) where that lies near the starting structure, and from the starting structure too where the guess goes far. A few collinear magnetic orders are tried wherever a moment survives, and the relaxation keeps the starting symmetry unless such an order lowers it. All this is at 0 K, for perfectly ordered crystals, without zero-point energy, spin–orbit coupling or a Hubbard U."}, "structure": {"cell": {"a": 2.851, "c": 17.02}, "sites": [["Cu", "3a", 0, 0, 0], ["Al", "3b", 0, 0, 0.5], ["O", "6c", 0, 0, 0.1097]], "relaxed_in": "PBE+D3", "starting_structure": "a calculated one from the Materials Project", "before_relaxation": {"space_group": "R-3m", "cell": {"a": 2.842, "c": 16.943}, "sites": [["Cu", "3a", 0, 0, 0], ["Al", "3b", 0, 0, 0.5], ["O", "6c", 0, 0, 0.1099]]}}, "values": {"volume_Å3_per_atom": 9.99, "density_g_per_cm3": 5.09, "formation_energy_eV_per_atom": -2.07, "band_gap_eV": 1.89, "least_direct_gap_eV": 2.58, "magnetic_order": "none"}, "notes_on_the_results": {"notes": ["Relaxed CuAlO₂: space group R-3m, 4 atoms in the primitive cell, 9.99 Å³ per atom, 5.09 g/cm³", "Neighbours: Cu has 2 O at 1.87 Å (180° apart) and 6 Cu at 2.85 Å. Al has 6 O at 1.91 Å [AlO₆ octahedron, angles 83 to 97°]. O has 1 Cu at 1.87 Å and 3 Al at 1.91 Å. The shortest Al–Al distance is 2.85 Å and Cu–Al 3.28 Å.", "Formation energy: −2.070 eV per atom, from fcc Cu (space group Fm-3m), fcc Al (space group Fm-3m) and O₂ molecules.", "Magnetism: no moments survive from a start with parallel spins.", "Band gap (PBE+D3): 1.89 eV, indirect, from a point near k = (0.16, 0.42, 1) to Γ. The least direct gap is 2.58 eV, at a point near k = (0.46, 0, 1.02). Here k is in the reciprocal axes of the conventional cell."]}, "run_times": {"this_calculation": ["PBE+D3 single point, 2 runs (4 atoms): 4 s (256 k-points, spin-polarised) and 5 s (1,323 k-points) on 4 vCPUs (Intel Xeon).", "PBE+D3 relaxation (4 atoms, 256 k-points, 6 steps): 5 s on 4 vCPUs (Intel Xeon).", "PBE+D3 single point with band energies, 2 runs (4 atoms, 256 k-points): 3 s (bands at 157 k-points) and 3 s (bands at 50 k-points) on 4 vCPUs (AMD EPYC).", "s-dftd3, D3 dispersion energies at several volumes (4 atoms): 1 s on 4 vCPUs (AMD EPYC).", "Together these used 84 vCPU-seconds."]}}